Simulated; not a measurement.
{"step": "Si3H8* → SiH3SiH2* + SiH3*", "covered_by": "I*, 8 in the cell, or 5.9 a nm²", "face": "C54-TiSi₂(111)", "about": "Part of a network of reactions for the thermal atomic layer deposition of TiSi2 on itself. The slab was cut from the crystal at rev-vdW-DF2's lattice (a = 4.805, b = 8.267, c = 8.541 Å), and is 6.9 Å thick, with its lowest 42% of atoms held and Si outermost. In rev-vdW-DF2 it had the lowest surface energy of 26 endings of 9 low-index faces that aren't polar, each in its smallest cell, at chemical potentials midway between those of the film's equilibria with its two neighbouring solids. In rev-vdW-DF2's tests of this slab with Cl, CO and an adatom, a finer k-mesh than the energies' moved an energy of adsorption by up to 0.01 eV (1.1%), a wider cell (where the site was the same) by 0.006 eV (0.5%), and more held layers by 0.04 eV (3.5%), where the percentages are of those energies' mean size. The film is taken to be this form of the crystal, though it may grow in another, or be amorphous.", "method": "Plane-wave PAW DFT in our DFT code. rev-vdW-DF2 made the structures and vibrations, from starts that learned potentials proposed, and r²SCAN+rVV10, optB88-vdW and RPBE are single points on those structures. optB88-vdW is close kin to rev-vdW-DF2, so their agreement shows little. RPBE has no dispersion, so it binds large fragments too weakly, to the slab and to each other. A star marks what is adsorbed. Energies are electronic, with no zero-point energy unless they say so. PET-MAD ran with D3 dispersion. The slab is Ti24Si48, with its lowest 30 atoms held, in a cell of 1.36 nm² by 25 Å, with a dipole correction. Its k-mesh is 2×2 shifted for structures and 3×3 for energies, which are extrapolated from a Gaussian smearing of 0.2 eV. Each energy had a search for lower electronic states. rev-vdW-DF2's also tested for a magnet, and the other methods have spin only where it found one. In a bond or a structure the slab's atoms are marked (s) and the layer's (l), and z is from the slab's highest atom under the layer alone. Atoms count as bonded within 1.22 times the sum of their covalent radii plus 0.1 Å, and hollows of different stacking aren't told apart. Wavenumbers are with the slab held still, so by the reduced mass the stretch of a bond to one of its atoms is too low, by up to about half where that atom is much the lighter. The layer is held still too, so the stretch of a heavy atom's bond to one of its light atoms can be several times too low. The layer's copies are spectators, and whatever the equation names is added to them. Every structure has that same count, which stay whole on the slab but are arranged anew, and its energy is taken against the layer alone, as its own search arranged it, which needn't be the lowest way. What is added can squeeze the spectators into the rest of a small cell, which can cost more than on a wide face at this coverage. Only a metal atom that is added, bare or in a complex, may bond to spectators, and not if one of its ligands is their like. Any other bond to one counts as another species, and so as another step. Whether such a layer would form, or last at a process's temperature, isn't tested here. Each reactant and product is at its lowest found, in a cell of its own with the whole layer. But Si3H8* was sought by landing the free molecule, so a lower form may lie behind a barrier. A path may pass through such a form, and the values still count from the given one.", "the_layer_alone_in_rev-vdW-DF2": {"copies_by_their_bonds": {"I to 1 Si and 1 Ti": 6, "I to 1 Si": 2}}, "search": "The learned potential PET-MAD began 36 scans and 80 guesses with the bonds half made, tried tops in 128 further arrangements of the spectators, and refined the lowest. DFT tried 2 of its lowest paths, and a lower one may exist. Moves between sites, of the spectators too, are taken to be faster than the step.", "known_errors": ["Against 15 barriers of small molecules on Ru, Rh, Ir and NiAl, derived from measurements (three are those of functionals that match molecular beams, one of them RPBE), the mean absolute error was 0.41 eV (46% of the mean size) in rev-vdW-DF2, 0.50 (55%) in r²SCAN+rVV10, 0.35 (39%) in optB88-vdW and 0.16 (18%) in RPBE. On average rev-vdW-DF2 put the 7 from the gas 0.56 eV (77%) too low, the 5 splittings on the surface 0.29 eV (31%) too low and the 3 recombinations 0.28 eV (22%) too high. In rev-vdW-DF2, 29 differences between them of over 0.2 eV (0.87 on average) were 58% off, and 86% had the right sign. So rev-vdW-DF2 missed our pass mark (0.2 eV and 25%, with differences under 50% off and 85% right in sign). RPBE met it. Trends between faces are barely tested. No measured case had a halogen, a precursor or a large ligand, or was on Mo or a silicide.", "That check is of clean faces. Among spectators only two values were checked, water's binding among O on Ru and CO's barrier to burning among O on Rh (with 0.44 of a layer, against the measured 0.5), and the mean absolute error was 0.18 eV (20% of the mean size) in rev-vdW-DF2, 0.33 (37%) in r²SCAN+rVV10, 0.18 (21%) in optB88-vdW and 0.27 (30%) in RPBE. These are too few for a pass.", "A lower arrangement may exist. A fragment that is no step's reactant has seldom had such a start.", "Of 161 random states and tops on covered faces, a search twice as long from another seed found one lower by over 0.1 eV for 29 (18%), by 1.12 eV at most, and only a higher one for 25. It found one for 1 of the 2 that had none.", "In 14 random cases with no spin in the narrower cells, VASP's r²SCAN+rVV10 gave the saddles' heights over their two ends within 0.008 eV of this program's on average (1.0% of their mean size), and 0.04 eV at worst."], "outcome": "The top is a saddle that was converged on DFT's forces, with a negative curvature along its mode. DFT relaxations from its two sides gave the structures before and after it. Those could stop at 0.05 eV/Å, so either may be a shelf and no true minimum.", "top_above_the_reactants_eV": {"covered": {"rev-vdW-DF2": 1.24, "r²SCAN+rVV10": 1.25, "optB88-vdW": 1.54, "RPBE": 1.97, "range": "0.73 eV, 49% of their mean size (0.30 eV without RPBE)"}, "clean": {"rev-vdW-DF2": 0.29, "r²SCAN+rVV10": 0.34, "optB88-vdW": 0.31, "RPBE": 0.31}}, "top_above_the_free_molecule_eV": {"covered": {"rev-vdW-DF2": 0.74, "r²SCAN+rVV10": 0.8, "optB88-vdW": 0.89, "RPBE": 2.43, "range": "1.69 eV, 139% of their mean size (0.15 eV without RPBE)", "signs": "agree"}, "clean": {"rev-vdW-DF2": -0.51, "r²SCAN+rVV10": -0.48, "optB88-vdW": -0.39, "RPBE": 0.73}}, "top_above_the_products_eV": {"covered": {"rev-vdW-DF2": 1.56, "r²SCAN+rVV10": 1.53, "optB88-vdW": 1.61, "RPBE": 1.39, "range": "0.22 eV, 14% of their mean size (0.08 eV without RPBE)"}, "clean": {"rev-vdW-DF2": 0.59, "r²SCAN+rVV10": 0.66, "optB88-vdW": 0.63, "RPBE": 0.79}}, "reaction_energy_eV": {"covered": {"rev-vdW-DF2": -0.32, "r²SCAN+rVV10": -0.28, "optB88-vdW": -0.07, "RPBE": 0.58, "range": "0.90 eV, 288% of their mean size (0.25 eV without RPBE)", "signs": "differ, but only by RPBE's"}, "clean": {"rev-vdW-DF2": -0.29, "r²SCAN+rVV10": -0.32, "optB88-vdW": -0.32, "RPBE": -0.48}}, "rise_of_the_top_from_the_clean_face_eV": {"rev-vdW-DF2": 1.25, "r²SCAN+rVV10": 1.28, "optB88-vdW": 1.29, "RPBE": 1.7, "range": "0.45 eV, 33% of their mean size (0.04 eV without RPBE)", "signs": "agree"}, "rates": {"about": "By transition-state theory, at kT/h over the highest in free energy of the top and the two sides, with no tunnelling, diffusion or count of equivalent paths. Where two fragments meet, a constant is per site, and is to be multiplied by both coverages. The adsorbate's atoms vibrate harmonically on a rigid slab, with imaginary modes and those under 50 cm⁻¹ raised to that, which understates the entropy of what is loosely bound. They leave out the layer's own vibrations and the entropy of its arrangements.", "°C": [200, 300, 400], "forward": {"rev-vdW-DF2_zero_point_change_to_the_top_eV": -0.04, "rev-vdW-DF2_prefactor_over_the_top_at_300_°C_per_s": "2.8e+10", "log10_rate_constant_per_s": {"rev-vdW-DF2": [-2.3, -0.2, 1.4], "r²SCAN+rVV10": [-2.4, -0.2, 1.3], "optB88-vdW": [-5.6, -2.8, -0.9], "RPBE": [-10.1, -6.6, -4.1], "range": [7.8, 6.4, 5.5], "range_without_RPBE": [3.3, 2.6, 2.3]}}, "backward": {"rev-vdW-DF2_zero_point_change_to_the_top_eV": -0.04, "rev-vdW-DF2_prefactor_over_the_top_at_300_°C_per_s": "1.1e+13", "log10_rate_constant_per_s": {"rev-vdW-DF2": [-3.2, -0.4, 1.7], "r²SCAN+rVV10": [-2.9, 0.0, 1.9], "optB88-vdW": [-3.8, -0.8, 1.3], "RPBE": [-1.4, 1.1, 2.9], "range": [2.4, 1.9, 1.6], "range_without_RPBE": [0.9, 0.8, 0.6]}}, "from_the_gas": {"about": "Of an ideal gas that is trapped at every collision, and then either leaves or takes this step, on 15 sites a nm². It assumes a free way to where the path begins, which may be a ready hole in the layer, so the real chance may be orders of magnitude lower.", "collisions_per_site_and_s_at_10_Pa": [8400.0, 7600.0, 7000.0], "log10_chance_per_collision_if_the_way_in_is_free": {"rev-vdW-DF2": [-14.1, -12.7, -11.6], "r²SCAN+rVV10": [-14.7, -13.2, -12.1], "optB88-vdW": [-15.7, -14.0, -12.7], "RPBE": [-32.1, -27.5, -24.3], "range": [18.0, 14.8, 12.7], "range_without_RPBE": [1.6, 1.3, 1.1]}}}, "in_rev-vdW-DF2": {"apart": {"Si3H8*": "it lies clear of the slab", "SiH3SiH2*": "Si to 1 Si and 1 Ti; H to 1 Ti", "SiH3*": "Si to 1 Si and 2 Ti; H to 1 Ti (×2)"}, "along_the_path": {"before": {"eV_against_the_top_on_the_structures_mesh": -0.39, "parting_Si5–Si8_Å": 2.39, "bonded": "Si to 2 Si and 2 Ti; H to 1 Ti (×2)"}, "top": {"eV_against_the_top_on_the_structures_mesh": 0.0, "parting_Si5–Si8_Å": 2.63, "bonded": "Si to 1 Si; Si to 2 Si and 2 Ti; H to 1 Ti (×2)"}, "after": {"eV_against_the_top_on_the_structures_mesh": -0.99, "parting_Si5–Si8_Å": 3.35, "bonded": "Si to 1 Si; Si to 2 Si and 2 Ti; H to 1 Ti (×2)"}}, "at_the_top": {"bonds_to_the_slab_Å": {"Si5–Si(s)": [2.71], "Si8–Si(s)": [2.38, 2.49], "Si8–Ti(s)": [2.59, 2.72], "H9–Ti(s)": [1.86], "H10–Ti(s)": [1.85]}, "own_bonds_Å": {"Si1–H2": 1.5, "Si1–H3": 1.49, "Si1–H4": 1.49, "Si1–Si5": 2.35, "Si5–H6": 1.51, "Si5–H7": 1.5, "Si5–Si8": 2.63, "Si8–H9": 1.65, "Si8–H10": 1.69, "Si8–H11": 1.48}, "bader_charge_e": -0.31, "bader_charges_e": {"Si1": 2.04, "Si5": 1.12, "Si8": 1.37}, "work_function_eV": {"the_layer_alone": 4.99, "with_it": 5.02}, "wavenumbers_cm-1": "84i 61 80 106 145 152 196 225 301 340 416 443 465 495 548 589 633 661 720 828 866 907 908 1097 1288 1337 1367 2041 2115 2128 2143 2154 2188", "to_the_nearest_spectators_Å": ["H11–I(l) 2.70", "H4–I(l) 3.08", "H7–I(l) 3.16"], "structure_Å": "Si1 0.00 0.00 4.12; H2 -0.10 1.02 5.21; H3 0.97 -1.06 4.54; H4 -1.34 -0.60 3.88; Si5 0.90 1.13 2.28; H6 2.27 1.56 2.75; H7 0.22 2.43 1.96; Si8 2.60 0.32 0.45; H9 2.46 -1.22 -0.14; H10 2.74 2.01 0.42; H11 3.55 -0.01 1.54; Si(s) 0.38 0.65 -0.34; Ti(s) 2.33 -0.90 -1.97; Ti(s) 2.30 2.14 -1.37; Si(s) 4.33 0.65 -1.31; I(l) 5.63 1.50 2.37; I(l) -3.33 -2.46 2.44; I(l) -1.12 5.27 1.58"}}, "notes": ["Si3H8* is bound differently on the clean face (Si to 1 Si and 1 Ti; H to 1 Si and 1 Ti; H to 1 Ti), so the two faces' values are of unlike states.", "In RPBE the reactant lies above the free molecule at this structure, so barriers and rates from that state mean little there."], "doubts": ["Some of these results are doubtful; see the notes after them."], "notes_on_the_results": {"doubts": ["On PET-MAD 20 of 112 starts of Si3H8* broke up, so it may split where it reaches the slab, as most of those starts put it in a ready hole in the layer. Its state is only the lowest that stayed whole.", "In rev-vdW-DF2 2 of 5 starts of Si3H8* on the clean face didn't stay as they were. The lowest of those became SiH3SiHSiH3* + H*, 0.03 eV above the given state, which may be short-lived.", "On PET-MAD 20 of 112 starts of Si3H8* on the clean face broke up, so it may split as it lands. Its state is only the lowest that stayed whole.", "SiH3*, with the layer, moves an atom of the slab by about 1.38 Å, so it doesn't simply lie on the face as that was cut."]}, "run_times": ["a search for a fragment's layers with the learned potential PET-MAD (90 atoms): 1,979 s on 16 vCPUs (AMD EPYC).", "anneals by molecular dynamics, and relaxations with a learned potential, and not DFT (80 atoms): 102 s on one shared H100.", "relaxations with a learned potential, and not DFT (80 atoms): 1 s on one shared H100.", "rev-vdW-DF2 relaxation of a slab in our DFT code, 5 runs (80 atoms): 59 to 98 s each on 16 vCPUs (AMD EPYC).", "rev-vdW-DF2 single point on a slab in our DFT code, with a search for lower electronic states, 4 runs (80 to 91 atoms): 37 to 368 s each on 16 vCPUs (AMD EPYC).", "a search for a fragment's poses with the learned potential PET-MAD (83 atoms): 1,193 s on 16 vCPUs (AMD EPYC).", "a search for a step's saddles with the learned potential PET-MAD, 2 runs (83 to 91 atoms): 1,374 to 2,302 s each on 16 vCPUs (AMD EPYC).", "a search for a fragment's poses among spectators with the learned potential PET-MAD (91 atoms): 1,298 s on 16 vCPUs (AMD EPYC).", "rev-vdW-DF2 search for a saddle and its ends in our DFT code, with the learned potential PET-MAD choosing the steps (91 atoms): 1,219 s on 16 vCPUs (Intel Xeon).", "r²SCAN+rVV10 single point on a slab in our DFT code, with a search for lower electronic states, 2 runs (80 to 91 atoms): 123 to 132 s each on 16 vCPUs (AMD EPYC).", "optB88-vdW single point on a slab in our DFT code, with a search for lower electronic states, 2 runs (80 to 91 atoms): 40 to 45 s each on 16 vCPUs (AMD EPYC).", "RPBE single point on a slab in our DFT code, with a search for lower electronic states, 2 runs (80 to 91 atoms): 35 to 40 s each on 16 vCPUs (AMD EPYC, Intel Xeon).", "rev-vdW-DF2 force constants of an adsorbate by finite differences in our DFT code, 2 runs (91 atoms): 300 to 455 s each on 16 vCPUs (AMD EPYC)."]}